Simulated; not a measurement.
{"formula": "LaYCu3", "space_group": "Cmcm", "property": "orbital make-up of the electronic states", "method": {"name": "r²SCAN, with Löwdin's projections of the states", "program": "our DFT code", "known_error": "In our tests on 61 crystals, our DFT code and VASP agreed within 0.05 eV on a centre and 1 point on a share nine times in ten, but another choice of orbitals often changes a share by 10 to 60% of itself, and typically moves a centre by 0.1 eV, or by 0.3 for an early metal's d and 0.7 for a metal's p."}, "notes": ["Our DFT code projects the states on free atoms' orbitals, made orthogonal by Löwdin's method, and our own script averages over energy, so counts and shares are approximate.", "A shell's centre is the mean energy of the middle 80% of its filled states, over all its element's atoms, and its marks are the means around their 10% and 90% points. Its count includes its share of the bonds, so a formally empty shell has one too.", "Energies are from the Fermi level, and states are counted down to −12 eV, or −17 for La 5d and Y 4d. A shell may have gaps between its marks, so its centre is a mean and needn't be a level. Weight in a distant band can pull a mark far out, and the centre too.", "Densities of states are of both spins, and are converged to about 5%, except beside narrow peaks and in dips. Those at the Fermi level are averaged over about 0.1 eV, so beside a steep edge they take in its tail.", "The rest of the states lies in shells that aren't named, such as most elements' outer s, or in no orbital, as between the atoms. Most metals' empty p shells aren't projected on, so their neighbours' counts and shares take in part of that weight.", "The d shells of La and Y are wide enough to take in part of the neighbours' states, so their weight in the filled states and at the Fermi level can be too high.", "The f shell of La is empty in the free atom, so its count is mixed in from other states, and its weight in the filled states and at the Fermi level depends much on the projection."], "values": {"filled_shells": {"La 5d": {"electrons_per_atom": 2.4, "centre_eV": -2.26, "lower_mark_eV": -4.7, "upper_mark_eV": -0.2}, "La 4f": {"electrons_per_atom": 0.2, "centre_eV": -1.91, "lower_mark_eV": -3.9, "upper_mark_eV": -0.2}, "Y 4d": {"electrons_per_atom": 2.1, "centre_eV": -1.81, "lower_mark_eV": -4.1, "upper_mark_eV": -0.2}, "Cu 3d": {"electrons_per_atom": 9.7, "centre_eV": -3.25, "lower_mark_eV": -3.9, "upper_mark_eV": -2.6}}, "states_at_the_fermi_level_per_eV_per_atom": 0.7, "mean_states_per_eV_per_atom_in_ranges_from_the_fermi_level": {"−1.5 to 0 eV": 0.51, "−0.3 to 0 eV": 0.73, "0 to 0.3 eV": 0.82, "0 to 1.5 eV": 0.94}, "shares_at_the_fermi_level_percent": {"Y 4d": 35, "La 5d": 30, "Cu 3d": 6, "La 4f": 3, "the rest": 26}, "states_at_the_fermi_level_per_eV_per_atom_of_its_element": {"La 5d": 1.06, "La 4f": 0.11, "Y 4d": 1.22, "Cu 3d": 0.069}}, "structure": {"cell": {"a": 3.82, "b": 26.065, "c": 4.23}, "sites": [["La", "4c", 0, 0.0722, 0.25], ["Y", "4c", 0, 0.7956, 0.25], ["Cu", "4c", 0, 0.3792, 0.25], ["Cu", "4c", 0, 0.4752, 0.25], ["Cu", "4c", 0, 0.6745, 0.25]], "relaxed_in": "r²SCAN", "starting_structure": "a calculated one from the Alexandria database"}, "ground_state": {"method": "r²SCAN", "program": "our DFT code", "energy_above_hull_meV_per_atom": 13, "magnetic_order": "none"}, "notes_on_the_results": {"notes": ["Within 1.5 eV of the Fermi level the density of states, per eV and atom and averaged over about 0.1 eV, is highest (1.27) at +0.90 eV. Within 1.5 eV of the Fermi level it is lowest (0.31) at −1.25 eV."]}, "run_times": {"this_property": ["Our DFT code, r²SCAN single point with density of states (10 atoms, 9×9×9 k-mesh, 4,624-point k-mesh for the density of states): 88 s on 16 vCPUs (AMD EPYC)."]}}